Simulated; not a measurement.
{"formula": "Sr5Al5Sn", "space_group": "P-6m2", "property": "orbital make-up of the electronic states", "method": {"name": "r²SCAN, with Löwdin's projections of the states", "program": "our DFT code", "known_error": "In our tests on 61 crystals, our DFT code and VASP agreed within 0.05 eV on a centre and 1 point on a share nine times in ten, but another choice of orbitals often changes a share by 10 to 60% of itself, and typically moves a centre by 0.1 eV, or by 0.3 for an early metal's d and 0.7 for a metal's p."}, "notes": ["Our DFT code projects the states on free atoms' orbitals, made orthogonal by Löwdin's method, and our own script averages over energy, so counts and shares are approximate.", "A shell's centre is the mean energy of the middle 80% of its filled states, over all its element's atoms, and its marks are the means around their 10% and 90% points. Its count includes its share of the bonds, so a formally empty shell has one too.", "Energies are from the Fermi level, and states are counted down to −17 eV. A shell may have gaps between its marks, so its centre is a mean and needn't be a level. Weight in a distant band can pull a mark far out, and the centre too.", "Densities of states are of both spins, and are converged to about 5%, except beside narrow peaks and in dips. Those at the Fermi level are averaged over about 0.1 eV, so beside a steep edge they take in its tail.", "The rest of the states lies in shells that aren't named, such as most elements' outer s, or in no orbital, as between the atoms. Most metals' empty p shells aren't projected on, so their neighbours' counts and shares take in part of that weight.", "The empty d shell of Sr is projected on for the shares, and not for the counts.", "The d shell of Sr is wide enough to take in part of the neighbours' states, so its weight at the Fermi level can be too high.", "These states are calculated without spin–orbit coupling, which would split Sn 5p."], "structure": {"cell": {"a": 5.82, "c": 10.836}, "sites": [["Sr", "1a", 0, 0, 0], ["Sr", "2h", "1/3", "2/3", 0.3265], ["Sr", "2i", "2/3", "1/3", 0.1946], ["Al", "2g", 0, 0, 0.3087], ["Al", "3k", 0.8274, 0.1726, 0.5], ["Sn", "1c", "1/3", "2/3", 0]], "relaxed_in": "r²SCAN", "starting_structure": "a calculated one, made by putting other elements into a structure from the Materials Project or the Crystallography Open Database and relaxing it with the learned potential PET-OMat"}, "values": {"filled_shells": {"Al 3p": {"electrons_per_atom": 2.6, "centre_eV": -2.26, "lower_mark_eV": -6.0, "upper_mark_eV": -0.4}, "Sn 5s": {"electrons_per_atom": 1.7, "centre_eV": -6.67, "lower_mark_eV": -6.9, "upper_mark_eV": -5.5}, "Sn 5p": {"electrons_per_atom": 4.2, "centre_eV": -1.19, "lower_mark_eV": -2.1, "upper_mark_eV": -0.5}}, "states_at_the_fermi_level_per_eV_per_atom": 0.35, "mean_states_per_eV_per_atom_in_ranges_from_the_fermi_level": {"−1.5 to 0 eV": 0.64, "−0.3 to 0 eV": 0.46, "0 to 0.3 eV": 0.28, "0 to 1.5 eV": 0.43}, "shares_at_the_fermi_level_percent": {"Al 3p": 42, "Sr 4d": 39, "Sn 5p": 10, "the rest": 9}, "states_at_the_fermi_level_per_eV_per_atom_of_its_element": {"Sr 4d": 0.3, "Al 3p": 0.32, "Sn 5s": 0.009, "Sn 5p": 0.36}}, "ground_state": {"method": "r²SCAN", "program": "our DFT code", "energy_above_hull_meV_per_atom": 2, "magnetic_order": "none"}, "notes_on_the_results": {"notes": ["Within 1.5 eV of the Fermi level the density of states, per eV and atom and averaged over about 0.1 eV, is highest (0.90) at −1.30 eV. It stays above half of that from −1.93 to −0.73 eV, which reaches beyond those 1.5 eV. Within 1.5 eV of the Fermi level it is lowest (0.11) at +0.45 eV."]}, "run_times": {"this_property": ["Our DFT code, r²SCAN single point with density of states, 2 runs (11 atoms, 196 k-points, 1,014-point k-mesh for the density of states): 21 to 24 s each on 16 vCPUs (AMD EPYC).", "Of these, the runs added for the analysis of the shells (methods run: r²SCAN) used 5.6 vCPU-minutes.", "Of these, the runs added for the analysis of the Fermi level (methods run: r²SCAN) used 6.4 vCPU-minutes.", "A calculation may also rest on runs that weren't added for it."]}}